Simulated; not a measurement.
{"formula": "Sc4Cu2In5", "space_group": "P2/m", "property": "orbital make-up of the electronic states", "method": {"name": "r²SCAN, with Löwdin's projections of the states", "program": "our DFT code", "known_error": "In our tests on 61 crystals, our DFT code and VASP agreed within 0.05 eV on a centre and 1 point on a share nine times in ten, but another choice of orbitals often changes a share by 10 to 60% of itself, and typically moves a centre by 0.1 eV, or by 0.3 for an early metal's d and 0.7 for a metal's p."}, "notes": ["Our DFT code projects the states on free atoms' orbitals, made orthogonal by Löwdin's method, and our own script averages over energy, so counts and shares are approximate.", "A shell's centre is the mean energy of the middle 80% of its filled states, over all its element's atoms, and its marks are the means around their 10% and 90% points. Its count includes its share of the bonds, so a formally empty shell has one too.", "Energies are from the Fermi level, and states are counted down to −12 eV, or −17 for Sc 3d, In 5s and In 5p. A shell may have gaps between its marks, so its centre is a mean and needn't be a level. Weight in a distant band can pull a mark far out, and the centre too.", "Densities of states are of both spins, and are converged to about 5%, except beside narrow peaks and in dips. Those at the Fermi level are averaged over about 0.1 eV, so beside a steep edge they take in its tail.", "The rest of the states lies in shells that aren't named, such as most elements' outer s, or in no orbital, as between the atoms. Most metals' empty p shells aren't projected on, so their neighbours' counts and shares take in part of that weight.", "The d shell of Sc is wide enough to take in part of the neighbours' states, so its weight in the filled states and at the Fermi level can be too high.", "These states are calculated without spin–orbit coupling, which would split In 5p."], "structure": {"cell": {"a": 7.44, "b": 3.376, "c": 9.12, "beta": 94.37}, "sites": [["Sc", "2m", 0.2865, 0, 0.5671], ["Sc", "2m", 0.3087, 0, 0.149], ["Cu", "2n", 0.4269, 0.5, 0.3713], ["In", "1b", 0, 0.5, 0], ["In", "2n", 0.0454, 0.5, 0.3342], ["In", "2n", 0.3488, 0.5, 0.8577]], "relaxed_in": "r²SCAN", "starting_structure": "a calculated one from the Open Quantum Materials Database"}, "values": {"filled_shells": {"Sc 3d": {"electrons_per_atom": 1.9, "centre_eV": -1.75, "lower_mark_eV": -4.9, "upper_mark_eV": -0.2}, "Cu 3d": {"electrons_per_atom": 9.6, "centre_eV": -3.61, "lower_mark_eV": -4.2, "upper_mark_eV": -3.0}, "In 5s": {"electrons_per_atom": 1.2, "centre_eV": -5.71, "lower_mark_eV": -8.2, "upper_mark_eV": -2.2}, "In 5p": {"electrons_per_atom": 2.3, "centre_eV": -2.7, "lower_mark_eV": -6.6, "upper_mark_eV": -0.6}}, "states_at_the_fermi_level_per_eV_per_atom": 0.49, "mean_states_per_eV_per_atom_in_ranges_from_the_fermi_level": {"−1.5 to 0 eV": 0.57, "−0.3 to 0 eV": 0.58, "0 to 0.3 eV": 0.51, "0 to 1.5 eV": 0.58}, "shares_at_the_fermi_level_percent": {"Sc 3d": 58, "In 5p": 26, "Cu 3d": 3, "In 5s": 3, "the rest": 10}, "states_at_the_fermi_level_per_eV_per_atom_of_its_element": {"Sc 3d": 0.78, "Cu 3d": 0.087, "In 5s": 0.029, "In 5p": 0.28}}, "ground_state": {"method": "r²SCAN", "program": "our DFT code", "energy_above_hull_meV_per_atom": 20, "magnetic_order": "none"}, "notes_on_the_results": {"notes": ["Within 1.5 eV of the Fermi level the density of states, per eV and atom and averaged over about 0.1 eV, is highest (1.11) at the upper end of that range. Within 1.5 eV of the Fermi level it is lowest (0.33) at +1.00 eV."]}, "run_times": {"this_property": ["Our DFT code, r²SCAN single point with density of states (11 atoms, 220 k-points, 1,368-point k-mesh for the density of states): 44 s on 16 vCPUs (AMD EPYC)."]}}